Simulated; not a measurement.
{"formula": "Sr2Au7Bi", "space_group": "P-4m2", "property": "Bader charges", "method": {"name": "r²SCAN, with Bader's analysis of the density", "program": "our DFT code", "known_error": "In our tests on over 100 crystals, our DFT code's and VASP's mean charges of an element differed by 0.01 e in the median, and by about 0.3 e at most, in perchlorates, where our DFT code's match a calculation with all the electrons."}, "notes": ["Sites are numbered by element in the order of the structure's list, and are given only where an element's atoms differ by 0.05 e or more.", "A Bader charge is not an oxidation state: in a salt it's usually smaller, and in an alloy it also counts how the atoms share the space.", "Our own script averages the atoms' charges, and gives any maximum of the density on a bond between two like atoms of a non-metal or metalloid to those atoms.", "Electrons between the atoms, as in an electride, count as an atom's unless the density has a maximum there.", "The values leave out spin–orbit coupling."], "structure": {"cell": {"a": 4.314, "c": 12.81}, "sites": [["Sr", "2g", 0, 0.5, 0.233], ["Au", "1a", 0, 0, 0], ["Au", "1b", 0.5, 0.5, 0], ["Au", "1c", 0.5, 0.5, 0.5], ["Au", "2g", 0, 0.5, 0.6553], ["Au", "2g", 0, 0.5, 0.8616], ["Bi", "1d", 0, 0, 0.5]], "relaxed_in": "r²SCAN", "starting_structure": "a calculated one from the Alexandria database"}, "values": {"mean_charges_e": {"Sr": 1.5, "Au": -0.49, "Bi": 0.41}, "charges_of_unlike_sites_e": {"Au1": -0.27, "Au2": -0.27, "Au3": -0.46, "Au4": -0.67, "Au5": -0.54}, "mean_basin_volumes_Å3": {"Sr": 19.3, "Au": 24.9, "Bi": 25.6}}, "ground_state": {"method": "r²SCAN", "program": "our DFT code", "energy_above_hull_meV_per_atom": 66, "magnetic_order": "none"}, "run_times": {"this_property": ["Our DFT code, r²SCAN single point with Bader charges (10 atoms, 384 k-points): 82 s on 4 vCPUs (Intel Xeon)."]}}